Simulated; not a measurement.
{"conductor": "CoSi2 (fluorite)", "boundary": "Σ5 (310)[001] symmetric tilt boundary", "disorientation_deg": 36.9, "guest": "S in place of Co", "series": ["The resistance that guests add to the Σ5 (310)[001] symmetric tilt boundary of CoSi2 (fluorite)", "The resistance that S adds to conductors' grain boundaries"], "method": "Landauer transmission at zero bias between two semi-infinite perfect crystals, from plane-wave PAW DFT in our DFT code, in r²SCAN, PBEsol and LAK (the meta-GGA of Lebeda, Aschebrock and Kümmel), all on one structure. The junction's potential comes from a slab of 351 atoms, with about 15 Å or more of each crystal, k-points that span 38 Å or more, a Gaussian smearing of 0.1 eV and no search for lower electronic states. Each crystal's potential comes from a bulk run of its own. The plane waves fade out smoothly around 510 eV in r²SCAN, 390 eV in PBEsol and 570 eV in LAK. The conductance per area, G, is averaged over the electrons' energies at 300 K, with the atoms at rest, and is summed over 310 inequivalent k-points in r²SCAN, which the program refined. With G₁ and G₂ the perfect crystals' ballistic conductances, the specific resistance is 1/G − (1/G₁ + 1/G₂)/2, a formula that takes the arriving electrons' directions to be randomised. 1 fΩ m² is 10⁻¹⁵ Ω m². Those sizes and methods are of the cell with 1.12 guests per nm². The clean boundary has the same cutoffs, in its own repeat.", "structure_found_by": "The clean boundary is flat, ordered and at 0 K. 6,984 trials on interatomic potentials, ranked by the learned potential PET-MAD, proposed its forms, at the crystal's own composition. r²SCAN relaxed the best in a periodic bicrystal, whose boundaries are about 12 Å apart, and this is the lowest that ended soundly, or the simplest that ties with it. It was then set between two perfect crystals at r²SCAN's lattice, which were held at the offset of that bicrystal's grains, and r²SCAN relaxed the 19 Å between them again, in a slab with about 7 Å or more of each. At 1.12 guests per nm², a learned potential proposed the guest's sites, r²SCAN relaxed 8 of them, and the lowest sound one was taken. Every cell was relaxed as a bicrystal with guests at one of its two boundaries, whose grains could part and slide, and then between perfect crystals as the clean one was. The guests are an ordered array, and not a random one. The dilute guest had no moment over 0.1 μB, so no cell has spin.", "tests": "On 15 ordered grain boundaries in 11 conductors, 25 Å of each crystal in the slab changed the resistance by at most 0.5%. Relaxing a region about 10 Å thicker around each of those boundaries changed its resistance by at most 2%. As a second code, SIESTA with TBtrans repeated 200 of our smaller ordered boundaries in PBEsol, on the same structures and by the same formula. Of those, 95 had a guest, and 183 were drawn at random. It gave no result on 2 more. Our DFT code's whole resistance differed from SIESTA's by a median 1.3%, and by at most 20%. In seven null tests, in which the guest was the host's own atom in a shaken supercell, the resistance came within 1.5% of the clean boundary's, and our margin for a real change is twice that. Without the refined run, what the guests add in the main method moved by a median 0.2% of the clean boundary's resistance, and by at most 3%, in 51 cells of 19 cases. A null test at copper's coherent twin was then 3.6% off, so without that run the margin is 7% at a boundary that reflects under a tenth.", "lab_check": "We found no usable measurement of what a known amount of an impurity adds to a boundary's resistance. On elemental metals' clean boundaries this method missed its lab check, as in earlier studies, since real polycrystals resisted up to several times as much.", "doubts": ["Some of these results are doubtful; see the notes after them."], "the_dilute_site": {"about": "In r²SCAN, PBEsol and RPBE, on r²SCAN's structures, scaled to each method's lattice, at a fixed length and at 0 K. A negative energy favours the boundary over the guest's lowest such site in the bulk. That form was also relaxed in a larger cell, of 324 sites, and these energies count from there. In 20 tests, twice the area moved such an energy by about 0.04 eV on average (3 to 6% of the mean size), and by 0.2 eV at most. The lab check above isn't of these energies.", "sort": "in place of Co", "distance_from_the_boundary's_plane_A": 0.1}, "by_coverage": [{"guests_per_nm2": 1.12, "guests'_spacing_along_their_rows_and_between_those_A": [8.4, 10.6], "doubts": ["Some of these results are doubtful; see the notes after them."], "results": {"r²SCAN": {"specific_resistance_fOhm_m2": 2.21, "conductance_per_fOhm_m2": 0.2883, "perfect_crystal's_ballistic_conductance_per_fOhm_m2": 0.795, "percent_of_channels_reflected": 63.7, "program's_estimate_of_the_k_sum's_error_in_the_conductance_percent": 0.9}, "PBEsol": {"specific_resistance_fOhm_m2": 2.1, "conductance_per_fOhm_m2": 0.2994, "perfect_crystal's_ballistic_conductance_per_fOhm_m2": 0.809, "percent_of_channels_reflected": 63.0, "program's_estimate_of_the_k_sum's_error_in_the_conductance_percent": 0.8}, "LAK": {"specific_resistance_fOhm_m2": 2.31, "conductance_per_fOhm_m2": 0.2795, "perfect_crystal's_ballistic_conductance_per_fOhm_m2": 0.787, "percent_of_channels_reflected": 64.5, "program's_estimate_of_the_k_sum's_error_in_the_conductance_percent": 0.9}}, "clean_boundary's_specific_resistance_fOhm_m2": {"r²SCAN": 2.35, "PBEsol": 2.23, "LAK": 2.47}, "added_resistance_fOhm_m2": {"r²SCAN": -0.14, "PBEsol": -0.12, "LAK": -0.17}, "added_as_percent_of_the_clean": {"r²SCAN": -6, "PBEsol": -6, "LAK": -7}, "agreement": "All 3 methods with a value have it lower the resistance, by 6% to 7%.", "in_r²SCAN": {"guest's_neighbours_within_1.25_times_its_shortest_bonds_A": {"Si": [2.26, 2.29, 2.59, 2.68], "Co": [2.28, 2.34]}, "widening_over_the_clean_boundary_A": 0.02, "grains'_slide_from_the_start_A": 0.05, "largest_change_in_a_distance_under_3.5_A_from_the_start_A": 0.05, "guest's_Bader_charge_e": -1.13}, "notes_on_the_results": {"doubts": ["In r²SCAN and PBEsol and LAK this cell or the clean one lacks the second, refined self-consistent run, so their difference is less sure."]}}], "the_boundary": {"about": "In r²SCAN, for the clean boundary in the periodic bicrystal. A bond joins unlike atoms within 2.88 Å. An atom is disturbed if its neighbours lie, as a root mean square, over a tenth of the shortest bond from their places in either grain.", "lattice_constants_A": [5.316, 5.316, 5.316], "energy_J_m2": 1.29, "excess_volume_A3_per_A2": 0.22, "repeat's_area_A2": 89.4, "the_boundary's_plane_is": "no mirror or glide plane", "disturbed_atoms_per_nm2": 56.0, "net_bonds_missing_per_nm2": 7.8, "shortest_distances_A": {"bicrystal": {"Co–Co": 2.49, "Co–Si": 2.18, "Si–Si": 2.38}, "bulk": {"Co–Co": 3.76, "Co–Si": 2.3, "Si–Si": 2.66}}}, "structure_at_1.12_guests_per_nm2": {"guest's_place_among_the_atoms_between_counted_from_0": 64, "repeat_in_the_plane_A": [[10.6311, 0.0, 0.0], [0.0, 8.4046, 0.0]], "lower_crystal": {"fills_the_heights_below_A": 3.241, "vectors_A": [[-5.3155, 0.0, 0.0], [0.0, -8.4046, 0.0], [2.6578, -2.5214, 0.8405]], "atoms_A": [["Co", -0.009, 6.866, 1.14], ["Si", 1.319, 6.026, 2.821], ["Si", 3.977, 4.345, 6.182]]}, "atoms_between_A": [["Si", 6.639, 3.502, 3.666], ["Si", 1.321, 3.504, 3.667], ["Si", 3.973, 3.501, 3.668], ["Si", 9.291, 3.503, 3.663], ["Co", 7.962, 7.706, 3.656], ["Co", 2.65, 7.707, 3.661], ["Si", 9.285, 0.985, 4.494], ["Si", 3.981, 0.983, 4.504], ["Si", 6.636, 0.984, 4.503], ["Si", 1.323, 0.984, 4.495], ["Co", -0.014, 5.182, 4.505], ["Co", 5.308, 5.186, 4.496], ["Si", 1.312, 6.869, 5.338], ["Si", 6.64, 6.864, 5.343], ["Si", 9.286, 6.866, 5.348], ["Si", 3.985, 6.867, 5.334], ["Co", 2.643, 2.661, 5.357], ["Co", 7.969, 2.665, 5.354], ["Si", 3.975, 4.35, 6.17], ["Si", 9.291, 4.353, 6.189], ["Si", 1.32, 4.35, 6.183], ["Si", 6.647, 4.357, 6.163], ["Co", 5.314, 0.144, 6.197], ["Co", -0.017, 0.155, 6.168], ["Co", 2.65, 6.038, 7.019], ["Si", 9.295, 1.834, 7.041], ["Si", 6.649, 1.821, 7.039], ["Si", 3.967, 1.816, 7.033], ["Si", 1.305, 1.832, 7.044], ["Co", 7.961, 6.031, 7.052], ["Co", 5.325, 3.52, 7.836], ["Si", 3.991, 7.699, 7.856], ["Si", 1.294, 7.706, 7.847], ["Si", 9.301, 7.733, 7.865], ["Si", 6.629, 7.702, 7.869], ["Co", 10.613, 3.537, 7.891], ["Si", 3.997, 5.194, 8.661], ["Si", 1.331, 5.206, 8.701], ["Si", 6.652, 5.172, 8.718], ["Co", 2.612, 0.938, 8.727], ["Si", 9.279, 5.204, 8.727], ["Co", 7.975, 0.977, 8.742], ["Si", 3.974, 2.666, 9.453], ["Si", 6.623, 2.675, 9.528], ["Si", 1.337, 2.678, 9.538], ["Si", 9.27, 2.705, 9.546], ["Co", -0.01, 6.934, 9.565], ["Co", 5.314, 6.856, 9.636], ["Si", 3.935, 0.1, 10.317], ["Si", 6.605, 0.215, 10.339], ["Co", 2.733, 4.344, 10.369], ["Si", 9.321, 0.242, 10.507], ["Co", 7.986, 4.363, 10.522], ["Si", 1.284, 0.196, 10.526], ["Si", 1.295, 5.981, 11.138], ["Si", 6.758, 6.232, 11.138], ["Si", 9.247, 6.206, 11.15], ["Co", 5.149, 1.795, 11.187], ["Si", 3.894, 6.076, 11.204], ["Co", 10.613, 2.014, 11.282], ["Si", 1.619, 3.297, 12.195], ["Co", 10.313, 4.577, 12.198], ["Si", 3.988, 3.613, 12.23], ["Si", 8.754, 2.877, 12.32], ["S", 6.579, 4.281, 12.319], ["Si", 3.328, 1.153, 12.407], ["Si", 6.977, 1.312, 12.451], ["Co", 7.94, 7.629, 12.496], ["Co", 2.479, 7.485, 12.502], ["Si", 10.617, 1.456, 13.397], ["Si", 3.859, 5.878, 13.582], ["Si", 1.228, 5.689, 13.596], ["Si", 9.255, 5.894, 13.628], ["Co", 5.112, 1.687, 13.671], ["Si", 6.756, 6.081, 13.681], ["Co", 7.918, 4.138, 14.236], ["Co", 2.702, 4.015, 14.25], ["Si", 1.331, 8.156, 14.43], ["Si", 9.186, 8.24, 14.433], ["Si", 3.885, 8.318, 14.443], ["Si", 6.514, 0.03, 14.463], ["Co", 5.256, 6.629, 15.161], ["Si", 9.18, 2.448, 15.204], ["Si", 1.313, 2.415, 15.236], ["Si", 6.579, 2.452, 15.287], ["Co", 10.582, 6.582, 15.279], ["Si", 3.883, 2.387, 15.395], ["Si", 1.311, 4.885, 16.049], ["Si", 3.932, 4.921, 16.066], ["Si", 9.204, 4.908, 16.064], ["Si", 6.572, 4.927, 16.068], ["Co", 7.92, 0.736, 16.092], ["Co", 2.547, 0.677, 16.13], ["Co", 10.556, 3.234, 16.854], ["Si", 6.57, 7.447, 16.937], ["Si", 3.932, 7.43, 16.939], ["Si", 9.24, 7.448, 16.951], ["Co", 5.252, 3.265, 16.971], ["Si", 1.236, 7.418, 16.982], ["Co", 7.897, 5.751, 17.737], ["Co", 2.599, 5.736, 17.74], ["Si", 1.237, 1.561, 17.785], ["Si", 9.24, 1.568, 17.784], ["Si", 6.577, 1.565, 17.776], ["Si", 3.91, 1.553, 17.796], ["Si", 9.239, 4.071, 18.588], ["Si", 1.246, 4.07, 18.589], ["Co", 10.55, 8.289, 18.637], ["Co", 5.248, 8.28, 18.611], ["Si", 6.584, 4.091, 18.636], ["Si", 3.913, 4.08, 18.634], ["Si", 9.222, 6.588, 19.445], ["Si", 3.911, 6.595, 19.449], ["Si", 1.261, 6.584, 19.444], ["Si", 6.579, 6.595, 19.449], ["Co", 7.906, 2.402, 19.458], ["Co", 2.577, 2.402, 19.459], ["Si", 6.575, 0.712, 20.298], ["Si", 1.26, 0.713, 20.307], ["Si", 9.22, 0.715, 20.309], ["Si", 3.912, 0.711, 20.3], ["Co", 5.243, 4.924, 20.301], ["Co", 10.557, 4.907, 20.279], ["Si", 3.914, 3.236, 21.141], ["Si", 9.231, 3.235, 21.141], ["Si", 6.57, 3.237, 21.141], ["Si", 1.252, 3.235, 21.142], ["Co", 2.582, 7.43, 21.132], ["Co", 7.902, 7.429, 21.135], ["Si", 1.25, 5.751, 21.969], ["Si", 6.572, 5.755, 21.98], ["Si", 3.912, 5.755, 21.977], ["Si", 9.234, 5.75, 21.969], ["Co", 10.557, 1.553, 21.984], ["Co", 5.242, 1.553, 21.979]], "upper_crystal": {"fills_the_heights_above_A": 22.398, "vectors_A": [[5.3155, 0.0, 0.0], [0.0, 8.4046, 0.0], [-2.6578, 2.5214, 0.8405]], "atoms_A": [["Co", -0.074, 8.276, 18.616], ["Si", -1.403, 9.116, 20.297], ["Si", -4.061, 10.797, 23.659]]}}, "notes_on_the_results": {"doubts": ["Few or none of the search's random starts led straight to this form, so a lower one may well exist.", "The dilute search set a lower form aside, since the host changed in it or the guest left."]}, "run_times": ["r²SCAN relaxation between two leads, in our DFT code (231 atoms): 19 s on one H200.", "r²SCAN relaxation of a bicrystal and its third vector, in our DFT code, 2 runs (174 atoms): 60 to 96 s each on 32 vCPUs (AMD EPYC).", "r²SCAN relaxation between two leads, in our DFT code (231 atoms): 195 s on 32 vCPUs (AMD EPYC).", "r²SCAN transmission in our DFT code, 2 runs (351 atoms): 364 to 470 s each on one H100.", "PBEsol transmission in our DFT code, 2 runs (351 atoms): 323 to 331 s each on one H100.", "LAK transmission in our DFT code, 2 runs (351 atoms): 471 to 531 s each on one H100."]}